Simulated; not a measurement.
{"material": "amorphous SiO₂/largely crystalline HfO₂ with an oxide layer of 75% Dy and 25% Cs", "family": "dipole layers between amorphous silica and largely crystalline hafnia", "design": {"dopant": "Dy", "codopant": "Cs", "share": 25}, "added_cations_1e14_per_cm2": {"Cs": 1.81, "Dy": 5.44}, "method": "Learned potentials made this structure. NEP89 quenched the two films, and PET-MAD relaxed them, and then, with every mass set to 25 u, melted the middle of the stack at 5000 K, held it at 3200 K for 4.5 ps, cooled it to 1400 K in 9 ps and then to 100 K, and relaxed it. r²SCAN in our DFT code at 500 eV (PAW, Γ point, dipole correction) then relaxed it for up to 12 steps, towards 0.12 eV/Å. Atoms tagged 0 stayed where the potentials put them, and those tagged 2 moved as one body. The undoped stacks' and crystalline oxides' values were calculated beforehand in our DFT code, with the same PAW files. A threshold shift is the vacuum step of a blank, which is the same stack with a layer of HfO₂, less this stack's. The learned potential is poor for open 4f shells, so it melted Y in place of Dy, and only the DFT relaxation tells the two apart. There Dy is trivalent, with its 4f electrons held in the core, so their levels are left out of the gap.", "check_against_measurements": "This method missed its check: for six elements, differences between mean shifts were 0.32 V off, where 0.25 was allowed and predicting no change gives 0.44. That supports a large change's direction, and not its size. The other quantities are unchecked. No measured shift was compared for Cs. Measured with Dy alone, in other stacks: about −0.25 V from a 1 nm cap, of which an unknown share reached the interface (Van Elshocht et al., Journal of Vacuum Science and Technology B 27, 209, 2009).", "limits": "There is no silicon channel, gate metal or fixed charge, and the layer was put at the interface by hand. The potentials have no explicit long-range electrostatics. PET-MAD's energies favour large dipoles more than r²SCAN's do, so it probably exaggerates differences between layers. The slab's free faces can set its gap. The melt's height is fixed by an assumed volume for each oxide, which the added thickness mostly repeats.", "note": "This is one small glass. Its step scatters from glass to glass by 0.6 to 1.2 V, depending on the layer, so only the mean of many is a prediction. A state's shares are as our DFT code divides it among the atoms, and another division would give other shares.", "caution": "Some of these results are doubtful; see the notes after them.", "zero_of_the_shifts": "The blank only adds HfO₂ to HfO₂, which should shift nothing, yet its vacuum step lies 0.26 ± 0.05 V from that of the stack with no layer, for an unknown cause. So the zero of these shifts is unsure by about that much, and those from the blank were mostly more negative than the measured ones.", "threshold_shift_of_all_cells_V": {"mean": -0.76, "standard_error": 0.079, "cells": 125, "mean_from_the_stack_with_no_layer": -0.489}, "r2SCAN": {"vacuum_step_hafnia_less_silica_eV": -0.768, "slab_gap_eV": 4.265, "highest_filled_state_shares": {"O": 0.92, "Si": 0.06, "Hf": 0.0, "Cs": 0.02, "Dy": 0.0}, "lowest_empty_state_shares": {"O": 0.55, "Si": 0.04, "Hf": 0.21, "Cs": 0.04, "Dy": 0.16}, "threshold_shift_V": -0.654, "largest_force_left_eV_per_angstrom": 0.101, "dopants": {"Cs": {"effective_coordination_number": 5.0, "oxygen_bond_angstrom": 3.215, "share_of_its_oxygens_on_Si": 0.91, "share_of_its_oxygens_on_Hf": 0.18}, "Dy": {"effective_coordination_number": 5.1, "oxygen_bond_angstrom": 2.256, "share_of_its_oxygens_on_Si": 0.38, "share_of_its_oxygens_on_Hf": 0.67}}, "Si_O_Si_bridges": 43, "oxygens_on_one_Si": 10, "O_O_bonds": 0}, "structure_from_the_learned_potentials": {"cell_angstrom": [10.5, 10.5, 30.0], "elements": "O O Si O O O O O O Si Si O Si Si Si O O O Si O O O Si O O O Si Si O O Si O O O Si O Si O O Si O O O O O Si O Si O Si Si O O Si Si Si O O O O O Si O O O O Si Si O O O O Hf Hf O Hf O O Hf O Hf O O Hf Hf O Hf O Hf O O O O O O Hf O O O O O Hf O Hf O O Hf Hf O O Hf O O O O O O O O O Hf O O O O Hf O O Hf Hf Hf O O Hf O Hf Hf O O O O O Hf O Cs O O Dy Dy Cs Dy Dy O Dy O O O O O O Dy O", "tags": "100001000111110101000100000111101001000111011101100111001001000100101010111212121111222121222211111122111121212122212122121122121111222222221122111111111111111111", "positions_angstrom": [[5.175, 4.266, 10.413], [2.27, 1.735, 8.652], [4.449, 5.534, 6.455], [8.019, 7.15, 5.462], [8.524, 3.012, 6.687], [8.647, 3.25, 11.449], [5.318, 6.712, 5.714], [0.569, 9.319, 8.902], [6.514, 10.289, 7.952], [3.374, 10.058, 10.635], [1.431, 7.352, 12.778], [5.957, 8.387, 10.048], [1.886, 1.844, 10.241], [2.326, 9.804, 14.127], [6.81, 8.898, 8.77], [3.062, 1.722, 16.892], [5.598, 1.404, 6.089], [8.329, 9.084, 9.409], [6.651, 0.181, 6.354], [6.735, 7.722, 7.66], [9.37, 0.597, 8.106], [3.732, 8.614, 11.303], [8.494, 4.187, 7.799], [1.124, 5.967, 8.578], [9.398, 8.479, 7.153], [2.342, 7.92, 7.431], [1.857, 1.486, 7.064], [9.818, 3.466, 10.449], [4.604, 0.491, 11.215], [0.468, 6.737, 13.899], [1.974, 3.002, 16.975], [7.057, 4.287, 8.5], [4.828, 6.069, 14.849], [2.818, 5.676, 6.361], [5.484, 4.293, 8.844], [2.848, 5.397, 10.488], [4.62, 2.615, 6.587], [8.17, 0.663, 5.918], [8.886, 5.684, 7.383], [5.311, 8.227, 11.522], [1.551, 8.977, 12.969], [5.372, 6.789, 12.274], [1.88, 10.378, 6.833], [4.09, 4.535, 12.72], [0.262, 4.773, 10.788], [1.307, 5.83, 10.206], [4.791, 5.529, 8.05], [3.734, 4.223, 11.152], [6.002, 9.306, 12.546], [1.972, 9.331, 8.066], [1.638, 6.504, 7.111], [0.512, 2.415, 16.743], [3.88, 10.296, 13.777], [4.311, 6.04, 13.306], [9.27, 1.555, 6.783], [6.573, 7.714, 6.04], [1.113, 7.133, 11.189], [0.367, 1.914, 6.506], [4.869, 4.063, 5.855], [2.923, 2.854, 10.974], [4.868, 2.918, 8.189], [9.285, 6.987, 6.501], [3.149, 9.836, 9.058], [2.906, 6.805, 13.258], [9.59, 3.572, 8.827], [6.321, 9.27, 5.568], [5.148, 0.207, 12.743], [9.541, 9.507, 8.409], [2.06, 0.412, 11.027], [3.066, 2.214, 6.267], [0.36, 2.186, 10.534], [0.346, 6.641, 6.109], [4.87, 4.346, 20.42], [8.415, 4.285, 20.357], [9.986, 0.424, 20.754], [3.09, 0.72, 23.001], [6.59, 0.442, 20.934], [8.34, 9.812, 22.522], [4.809, 9.525, 20.422], [6.588, 7.407, 24.535], [4.491, 5.001, 16.623], [8.279, 8.23, 18.819], [2.582, 4.305, 16.176], [6.519, 1.763, 19.379], [10.089, 5.968, 23.012], [3.086, 4.594, 24.486], [8.343, 3.303, 24.108], [10.223, 3.246, 20.17], [4.841, 8.555, 24.106], [10.135, 8.427, 20.461], [1.341, 7.084, 22.72], [4.838, 1.839, 22.715], [4.84, 7.086, 22.717], [3.087, 9.844, 24.469], [9.745, 10.486, 16.892], [8.331, 9.578, 20.428], [4.9, 2.938, 18.888], [10.093, 7.28, 16.977], [1.458, 0.66, 18.905], [10.118, 5.684, 20.861], [10.088, 7.406, 24.535], [3.09, 5.967, 23.012], [6.537, 8.414, 20.553], [1.365, 4.401, 20.36], [6.53, 7.29, 16.983], [3.108, 3.182, 20.772], [6.589, 5.97, 23.009], [3.227, 1.758, 19.312], [10.093, 2.154, 24.528], [1.282, 5.852, 18.864], [8.34, 8.558, 24.107], [3.162, 5.749, 20.746], [8.345, 4.562, 22.529], [1.344, 1.838, 22.71], [1.335, 9.81, 22.522], [8.053, 2.938, 18.77], [6.592, 9.85, 24.478], [3.038, 8.465, 20.642], [4.845, 9.811, 22.523], [10.094, 4.596, 24.486], [1.3, 9.672, 20.35], [3.09, 2.15, 24.535], [6.494, 5.718, 20.794], [4.834, 0.442, 18.966], [4.835, 4.56, 22.529], [4.839, 3.303, 24.11], [5.514, 3.46, 16.067], [6.59, 4.597, 24.48], [2.991, 7.084, 19.119], [6.601, 6.95, 19.06], [10.036, 6.989, 18.992], [1.513, 8.48, 18.6], [8.338, 7.087, 22.718], [10.092, 0.719, 23.002], [6.59, 2.156, 24.531], [1.34, 8.554, 24.106], [6.59, 0.721, 23.003], [3.092, 7.404, 24.538], [10.089, 9.848, 24.477], [8.341, 1.838, 22.715], [3.096, 0.455, 20.897], [2.066, 3.376, 18.57], [1.342, 3.303, 24.108], [1.34, 4.559, 22.527], [9.35, 0.482, 12.551], [2.504, 8.836, 15.487], [6.595, 3.188, 20.813], [4.774, 8.338, 16.438], [1.306, 10.473, 16.744], [7.817, 4.644, 13.711], [9.816, 1.656, 18.602], [4.992, 1.467, 15.555], [4.744, 8.211, 18.731], [1.313, 6.71, 15.934], [6.016, 10.159, 16.242], [5.885, 1.351, 13.539], [4.934, 5.531, 18.629], [8.35, 5.729, 18.946], [3.269, 6.759, 17.034], [7.92, 0.28, 18.772], [8.018, 9.3, 16.979], [1.48, 0.541, 14.624]]}, "structure_after_r2SCAN": {"cell_angstrom": [10.5, 10.5, 30.0], "elements": "O O Si O O O O O O Si Si O Si Si Si O O O Si O O O Si O O O Si Si O O Si O O O Si O Si O O Si O O O O O Si O Si O Si Si O O Si Si Si O O O O O Si O O O O Si Si O O O O Hf Hf O Hf O O Hf O Hf O O Hf Hf O Hf O Hf O O O O O O Hf O O O O O Hf O Hf O O Hf Hf O O Hf O O O O O O O O O Hf O O O O Hf O O Hf Hf Hf O O Hf O Hf Hf O O O O O Hf O Cs O O Dy Dy Cs Dy Dy O Dy O O O O O O Dy O", "tags": "100001000111110101000100000111101001000111011101100111001001000100101010111212121111222121222211111122111121212122212122121122121111222222221122111111111111111111", "positions_angstrom": [[5.165, 4.313, 10.414], [2.27, 1.735, 8.652], [4.449, 5.534, 6.455], [8.019, 7.15, 5.462], [8.524, 3.012, 6.687], [8.633, 3.31, 11.42], [5.318, 6.712, 5.714], [0.569, 9.319, 8.902], [6.514, 10.289, 7.952], [3.372, 10.133, 10.596], [1.286, 7.533, 12.621], [5.953, 8.442, 10.058], [1.889, 1.918, 10.236], [2.09, 10.082, 13.83], [6.81, 8.898, 8.77], [2.496, 2.278, 16.469], [5.598, 1.404, 6.089], [8.33, 9.075, 9.402], [6.651, 0.181, 6.354], [6.735, 7.722, 7.66], [9.37, 0.597, 8.106], [3.703, 8.714, 11.302], [8.494, 4.187, 7.799], [1.124, 5.967, 8.578], [9.398, 8.479, 7.153], [2.342, 7.92, 7.431], [1.857, 1.486, 7.064], [9.827, 3.513, 10.448], [4.639, 0.564, 11.046], [0.248, 6.992, 13.697], [1.426, 3.569, 16.465], [7.057, 4.287, 8.5], [4.646, 6.369, 14.778], [2.818, 5.676, 6.361], [5.484, 4.293, 8.844], [2.849, 5.498, 10.473], [4.62, 2.615, 6.587], [8.17, 0.663, 5.918], [8.886, 5.684, 7.383], [5.275, 8.338, 11.52], [1.38, 9.164, 12.707], [5.292, 6.904, 12.258], [1.88, 10.378, 6.833], [4.001, 4.676, 12.716], [0.282, 4.802, 10.786], [1.296, 5.877, 10.189], [4.791, 5.529, 8.05], [3.719, 4.321, 11.144], [5.922, 9.45, 12.558], [1.972, 9.331, 8.066], [1.638, 6.504, 7.111], [-0.061, 3.131, 16.159], [3.7, 10.451, 13.552], [4.157, 6.215, 13.249], [9.27, 1.555, 6.783], [6.573, 7.714, 6.04], [1.032, 7.233, 11.04], [0.367, 1.914, 6.506], [4.869, 4.063, 5.855], [2.914, 2.95, 10.953], [4.868, 2.918, 8.189], [9.285, 6.987, 6.501], [3.149, 9.836, 9.058], [2.747, 6.971, 13.137], [9.59, 3.572, 8.827], [6.321, 9.27, 5.568], [5.054, 0.366, 12.622], [9.541, 9.507, 8.409], [2.089, 0.503, 11.018], [3.066, 2.214, 6.267], [0.364, 2.235, 10.532], [0.346, 6.641, 6.109], [4.421, 5.044, 19.953], [7.945, 4.969, 19.854], [9.531, 1.142, 20.249], [2.635, 1.433, 22.492], [6.137, 1.188, 20.389], [7.884, 10.524, 22.013], [4.378, 10.244, 19.907], [6.133, 8.119, 24.026], [4.1, 5.239, 16.473], [7.879, 8.954, 18.42], [2.177, 4.824, 15.74], [6.052, 2.471, 18.784], [9.634, 6.68, 22.503], [2.63, 5.306, 23.977], [7.888, 4.016, 23.599], [9.736, 3.935, 19.684], [4.386, 9.267, 23.597], [9.738, 9.137, 19.997], [0.886, 7.796, 22.211], [4.383, 2.551, 22.206], [4.385, 7.798, 22.208], [2.632, 10.556, 23.96], [9.365, 11.107, 16.423], [7.894, 10.346, 19.934], [4.336, 3.733, 18.26], [9.672, 8.02, 16.564], [0.969, 1.32, 18.425], [9.681, 6.378, 20.354], [9.633, 8.118, 24.026], [2.634, 6.679, 22.503], [6.091, 9.153, 20.094], [0.88, 5.081, 19.847], [6.3, 7.967, 16.607], [2.644, 3.886, 20.238], [6.134, 6.683, 22.5], [2.72, 2.441, 18.8], [9.638, 2.866, 24.02], [0.828, 6.537, 18.323], [7.884, 9.27, 23.598], [2.707, 6.443, 20.238], [7.889, 5.275, 22.02], [0.888, 2.55, 22.201], [0.88, 10.522, 22.013], [7.594, 3.658, 18.234], [6.137, 10.562, 23.969], [2.624, 9.176, 20.181], [4.39, 10.523, 22.014], [9.639, 5.308, 23.977], [0.868, 10.36, 19.884], [2.634, 2.863, 24.026], [6.095, 6.41, 20.36], [4.366, 1.19, 18.433], [4.38, 5.272, 22.02], [4.384, 4.015, 23.601], [5.135, 3.764, 15.713], [6.135, 5.309, 23.971], [2.571, 7.782, 18.666], [6.202, 7.663, 18.642], [9.574, 7.691, 18.55], [1.149, 9.175, 18.105], [7.883, 7.799, 22.209], [9.636, 1.431, 22.493], [6.134, 2.869, 24.022], [0.885, 9.266, 23.598], [6.134, 1.433, 22.494], [2.637, 8.116, 24.029], [9.634, 10.56, 23.968], [7.886, 2.55, 22.206], [2.649, 1.166, 20.384], [1.464, 3.982, 18.066], [0.887, 4.015, 23.599], [0.885, 5.271, 22.018], [9.172, 0.663, 12.5], [2.134, 9.185, 15.224], [6.093, 3.864, 20.238], [4.449, 8.67, 15.921], [0.91, 10.866, 16.38], [7.588, 4.582, 13.696], [9.366, 2.345, 18.047], [4.478, 1.831, 15.212], [4.32, 8.871, 18.242], [0.937, 7.113, 15.755], [5.559, 10.611, 15.883], [5.665, 1.618, 13.345], [4.694, 6.193, 18.235], [7.921, 6.423, 18.47], [2.952, 7.161, 16.708], [7.467, 1.004, 18.238], [7.611, 9.892, 16.508], [1.308, 0.896, 14.222]]}, "notes_on_the_results": {"known_limit": "Where our DFT code holds a lanthanide's 4f shell in the core, it uses pslibrary's PAW files with an added f projector. That projector was set by agreement with VASP, so a repeat in VASP isn't wholly independent. "}, "run_times": ["melt and quench of 2 cells with the learned potential PET-MAD, 64 runs (162 atoms): 1,912 to 5,877 s each on 4 vCPUs (AMD EPYC, Intel Xeon).", "r²SCAN relaxation in our DFT code, 126 runs (162 atoms): 134 to 1,678 s each on 16 vCPUs (AMD EPYC, Intel Xeon).", "HSE06 single point in our DFT code, 4 runs (162 atoms): 499 to 772 s each on 16 vCPUs (AMD EPYC)."]}